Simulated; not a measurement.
{"formula": "Ce2PCl2", "space_group": "P-3m1", "property": "magnetic ground state among collinear orders", "method": {"name": "r²SCAN+rVV10", "program": "dft", "known_error": "On compounds of Ce, Yb and the actinides in our tests, it told rightly whether a magnet has a net moment or is an antiferromagnet in 29 of 41, and gave moments to 30 of 43 that have no magnetic order. Its competing phases and elements may have used any of our builds. Put on one zero, their energies agreed within 0.13 meV per atom in nine of ten, but about one magnetic run in fifty ended in another state."}, "notes": ["The moments are spins alone, and a site's is that within a sphere whose radius is about 0.4 of its atom's shortest bond.", "The polarisation is averaged over about 0.1 eV.", "r²SCAN leaves the 4f electron of trivalent Ce at the Fermi level, which can make an insulator a metal. A partly filled 4f shell has several states in r²SCAN, and a calculation can end in one that is up to 0.1 eV per atom above the lowest.", "Without a U, r²SCAN+rVV10 can turn an insulating oxide or halide with moments into a metal.", "r²SCAN+rVV10 can give a metal moments that are too large, or that the real one lacks, and can choose the wrong order.", "The moment on Ce is the spin alone, without the orbital moment, which opposes the spin and is usually larger."], "caution": "Some of these results are doubtful; see the notes after them.", "structure": {"cell": {"a": 4.156, "c": 9.266}, "sites": [["Ce", "2d", "1/3", "2/3", 0.1759], ["P", "1a", 0, 0, 0], ["Cl", "2d", "1/3", "2/3", 0.6471]], "relaxed_in": "r²SCAN+rVV10", "starting_structure": "a calculated one, made by putting other elements into a structure from the Materials Project or the Crystallography Open Database and relaxing it with the learned potential PET-OMat"}, "values": {"magnetic_order": "ferromagnetic", "kind_of_order_is_decided_in_this_method": false, "net_moment_μB_per_formula_unit": 2.22, "magnetisation_T": 0.19, "site_moments_μB": {"Ce": 1.02}, "spin_polarisation_at_fermi_level_percent": 26, "list_of_orders": [{"order": "spins opposed in none of the Ce–Ce pairs at 4.04 Å and all at 6.52 Å", "energy_meV_per_magnetic_atom": -145}, {"order": "spins opposed in 2/3 of the Ce–Ce pairs at 4.04 Å and 2/3 at 6.52 Å", "energy_meV_per_magnetic_atom": -108}, {"order": "spins opposed in 2/3 of the Ce–Ce pairs at 4.04 Å and 1/3 at 6.52 Å", "energy_meV_per_magnetic_atom": -108}, {"order": "spins opposed in all of the Ce–Ce pairs at 4.04 Å and all at 6.52 Å", "energy_meV_per_magnetic_atom": -63}, {"order": "parallel spins", "energy_meV_per_magnetic_atom": 0}]}, "ground_state": {"method": "r²SCAN+rVV10", "program": "dft", "energy_above_hull_meV_per_atom": 0}, "notes_on_the_results": {"notes": ["By their coarse meshes of k-points, the list's energies can be several meV off.", "The magnetic order is undecided, since the lowest states are too close to rank with confidence. One of them has opposed spins and no net moment, and the values are for another.", "This is the lowest state, but for one that is told of below, found from 18 collinear starts. The list's distances and energies, per Ce, are from rougher runs with fewer k-points, on the structure relaxed from parallel spins. With the two compared states relaxed and with the full k-points, the best other state lies 0.4 meV per Ce higher. The list leaves out further states, from −9.9 up.", "The rougher runs and the final ones disagree by far more than their k-points explain, so they probably reached different fillings of the orbitals. So the differences from parallel spins in the list aren't couplings of the spins, and the order is in doubt.", "An earlier run with moments ended about 58 meV per atom below the ground state that is given, in a state of the electrons that the final runs didn't find again. So the crystal's energy is probably too high by about that, and the differences between its magnetic orders are in doubt."]}}